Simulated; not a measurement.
{"formula": "RbAs2F7", "space_group": "P1", "property": "relaxed structure and formation energy", "method": {"name": "r²SCAN", "program": "dft", "known_error": "On oxides and halides in our tests, it missed measured formation enthalpies by 0.07 eV per atom and volumes by 1% on average. Its competing phases and elements may have used any of our builds. Put on one zero, their energies agreed within 0.13 meV per atom in nine of ten, but about one magnetic run in fifty ended in another state."}, "notes": ["The hull is built from a list of measured and predicted phases of these elements, in the same method. Most of those were relaxed by a learned potential and then loosely by DFT, which in a few left the potential's cell as it was.", "A label such as As1 counts that element's sites, in the structure's order.", "The formation energy is relative to bcc Rb, black As (not its usual form) and F₂ molecules.", "The gap of a halide in r²SCAN is typically 25 to 35% too narrow, by our tests."], "caution": "Some of these results are doubtful; see the notes after them.", "structure": {"cell": {"a": 4.665, "b": 4.777, "c": 9.401, "alpha": 76.9, "beta": 87.75, "gamma": 62.96}, "sites": [["Rb", "1a", 0, 0, 0], ["As", "1a", 0.314, 0.4536, 0.6831], ["As", "1a", 0.4879, 0.0301, 0.3403], ["F", "1a", -0.1603, 0.0709, 0.3025], ["F", "1a", 0.2972, 0.4315, 0.8887], ["F", "1a", 0.2344, 0.3982, 0.224], ["F", "1a", 0.3998, 1.0443, 0.7347], ["F", "1a", 0.4268, 0.3734, 0.488], ["F", "1a", 0.5436, 0.8436, 0.1891], ["F", "1a", 0.7189, 0.3711, 0.7079]], "relaxed_in": "r²SCAN", "before_relaxation": {"source": "a calculated one from the Alexandria database", "space_group": "P1", "cell": {"a": 4.584, "b": 4.823, "c": 9.716, "alpha": 81.28, "beta": 87.38, "gamma": 61.95}, "sites": [["Rb", "1a", 0, 0, 0], ["As", "1a", 0.3695, 0.5317, 0.6796], ["As", "1a", 0.4101, 0.0847, 0.3268], ["F", "1a", 0.0386, 0.0572, 0.3025], ["F", "1a", 0.2975, 0.3905, 0.8653], ["F", "1a", 0.3245, 0.3507, 0.1578], ["F", "1a", 0.4759, 0.7886, 0.756], ["F", "1a", 0.5275, 0.6943, 0.4964], ["F", "1a", 0.651, 0.7671, 0.2307], ["F", "1a", 0.7828, 0.2093, 0.696]]}}, "values": {"formation_energy_eV_per_atom": -2.443, "energy_above_hull_meV_per_atom": 20, "cohesive_energy_eV_per_atom": 3.71, "band_gap_eV": 5.47, "gap_is_direct": true, "least_direct_gap_eV": 5.47, "density_g_per_cm3": 3.37, "volume_Å3_per_atom": 18.12, "magnetic_order": "none", "dimensions_of_bonding": 3, "is_polar": true, "nearest_neighbours_Å": {"As–F": 1.74, "Rb–F": 2.85}, "neighbours": {"Rb": "9 F at 2.85 to 3.08 Å [2 more F at 3.62 to 3.72 Å]", "As1": "4 F (2 at 1.76, 1 at 1.91 and 1 at 1.96 Å)", "As2": "4 F (3 at 1.74 to 1.79 and 1 at 2.30 Å) [AsF₃ trigonal pyramid]", "F1, F3, F4 and F7": "1 As at 1.74 to 1.76 Å and 1 Rb at 2.89 to 3.08 Å", "F2": "1 As at 1.91 Å and 3 Rb (1 at 2.85, 1 at 2.96 and 1 at 3.04 Å)", "F5": "2 As at 1.96 and 2.30 Å (144° apart)", "F6": "1 As at 1.79 Å and 2 Rb at 2.86 and 2.97 Å"}, "lowest_mixture_of_other_formulas": [{"formula": "RbAs4F13", "space_group": "I-4", "share_of_atoms": 0.6, "formation_energy_eV_per_atom": -2.392, "structure_is_by_analogy": true}, {"formula": "RbAsF4", "space_group": "P2_1", "share_of_atoms": 0.4, "formation_energy_eV_per_atom": -2.57, "structure_is_by_analogy": true}], "energy_above_that_mixture_meV_per_atom": 20}, "notes_on_the_results": {"notes": ["DFT reaches this structure both by itself and after a learned potential has taken the relaxation's first steps. No distortion of lower symmetry was looked for, except any that an order of spins or orbitals brings, so the crystal may be unstable against one.", "The crystal's relaxation moved far from the starting structure.", "Through its 4 F, each As shares a corner with 1 As (As–F–As 144°). That count leaves out Rb.", "Another structure of this formula, one built by analogy with a form of KAs₂F₇, in space group P2_1/c, lies 19 meV per atom below the crystal. That structure has a formation energy of −2.462 eV per atom and 17.4 Å³ per atom, and is listed with 40 atoms in its primitive cell. On its own mesh of k-points, that structure's gap is 5.3 eV in r²SCAN.", "No moments survive from a start with parallel spins.", "The band gap is direct, at the zone-boundary point k = (0.5, 0, 0). The conduction bands are as low at the zone-boundary point k = (0.5, 0, −0.5), to within 0.01 eV. Here k is in the reciprocal axes of the conventional cell."]}, "run_times": {"relaxation_and_ground_state": ["The learned potential PET-MAD, first guess at the structure, which DFT may not use (10 atoms): 23 s on 4 vCPUs (AMD EPYC).", "r²SCAN single point, 2 runs (10 atoms, 60 k-points, spin-polarised): 19 to 20 s each on 4 vCPUs (AMD EPYC).", "r²SCAN relaxation, 2 runs (10 atoms): 13 s (224 k-points, 2 steps) and 14 s (60 k-points, 13 steps) on 16 vCPUs (AMD EPYC).", "r²SCAN relaxation, 2 runs (10 atoms, 32 k-points): 22 s (9 steps) and 49 s (16 steps) on 4 vCPUs.", "r²SCAN single point with band energies (10 atoms, 60 k-points, bands at 227 k-points): 11 s on 16 vCPUs (AMD EPYC).", "r²SCAN single point with band energies (10 atoms, 60 k-points, bands at 45 k-points): 13 s on 4 vCPUs (AMD EPYC).", "Together these used 20 vCPU-minutes."]}}